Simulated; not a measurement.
{"formula": "RbCuZrS3", "space_group": "Cmcm", "property": "an insulator's quasiparticle gap, as photoemission measures it", "method": {"name": "G₀W₀, starting from the crystal as relaxed in r²SCAN", "program": "dft", "settings": {"start": "HSE06"}, "as_run": ["G₀W₀ from HSE06, by the DFT code, on the structure that r²SCAN relaxed in the DFT code, with the screening's full dependence on frequency and without spin–orbit coupling or phonons."], "by_quantity": ["band gap, least direct gap: G₀W₀ from HSE06"], "in_general": "One step of many-body perturbation theory corrects a starting functional's band edges for screened exchange and correlation. Excitons, phonons and spin–orbit coupling, which usually lower absorption edges, are left out. Started from r²SCAN it averaged 0.1 eV above 24 simple solids' measured gaps, and started from HSE06 0.3, scattering by 0.2. Those tests extrapolated the basis, where this calculation takes the DFT code's correction for it, and their errors needn't hold where compact d or f levels form a band edge. The DFT code calculates the quasiparticle levels. Our own scripts extrapolate them in k-points, apply the DFT code's correction for the incomplete basis, interpolate the corrections onto the crystal's denser bands, and for heavy atoms may estimate spin–orbit coupling from its effect in r²SCAN."}, "notes": ["G₀W₀ from HSE06, by the DFT code, on the structure that r²SCAN relaxed in the DFT code, with the screening's full dependence on frequency and without spin–orbit coupling or phonons."], "caution": "Some of these results are doubtful; see the notes after them.", "values": {"band_gap_by_G₀W₀_from_HSE06_in_eV": 1.91, "least_direct_gap_by_G₀W₀_from_HSE06_in_eV": 1.91, "excess_of_the_least_direct_gap_over_the_band_gap_by_G₀W₀_from_HSE06_in_eV": 0}, "structure": {"cell": {"a": 3.767, "b": 14.742, "c": 9.83}, "sites": [["Rb", "4c", 0, 0.2571, 0.25], ["Cu", "4c", 0, 0.5345, 0.25], ["Zr", "4a", 0, 0, 0], ["S", "4c", 0, 0.9416, 0.25], ["S", "8f", 0, 0.3841, 0.553]], "relaxed_in": "r²SCAN", "starting_structure": "a calculated one from the Alexandria database"}, "notes_on_the_results": {"notes": ["Band gap by G₀W₀: 1.91 eV, direct, at Γ. Other k-points, in another valley or along a flat band, lie so near an edge in energy that whether the gap is direct is too close to tell. Taken at face value, the valence band is 0.04 eV lower at the zone-boundary point k = (0, 1, 0) than at Γ, and the conduction band is about as high at the zone-boundary point k = (0, 1, 0) as at Γ. Here k is in the reciprocal axes of the conventional cell.", "In HSE06, G₀W₀'s two edge states lie 1.50 eV apart. With bare exact exchange in place of HSE06's exchange and correlation they would lie 9.0 eV apart, so screening takes back 7.1 eV. The quasiparticles' weights Z are 0.76 at the top and 0.78 at the bottom.", "Convergence: 60 k-points, with the screening and the empty bands cut off at 100 eV, give an unconverged 1.58 eV between the final edge states. Extrapolating the mesh, from 24 and 60 points, changes that by 0.00 eV. The DFT code's own correction for the incomplete basis, taken from two further runs on that finer mesh, one without it and one with it and with the program's own choice of bands and screening cutoff, changes those states' separation by +0.34 eV. The numerical error is about ±0.25 eV, mostly from the basis. That error's share from the basis isn't measured for this crystal, but is taken as 40% of the correction, and at least 0.25 eV.", "The compact d levels of Cu converge very slowly with the basis in GW, so where they form a band edge, the gap rests on the DFT code's correction for that basis, and may be off by a few tenths of an eV. Spin–orbit coupling changes r²SCAN's gap by under 0.02 eV."], "on_the_method": {"caveats": ["The compact d levels of Cu converge very slowly with the basis in GW, so where they form a band edge, the gap rests on the DFT code's correction for that basis, and may be off by a few tenths of an eV.", "The numerical error is about ±0.25 eV, mostly from the basis. That error's share from the basis isn't measured for this crystal, but is taken as 40% of the correction, and at least 0.25 eV."], "uncertainty_of_the_calculation": {"band gap": "0.25 eV"}}}, "run_times": {"this_calculation": ["G₀W₀@HSE06 quasiparticle energies with their ground state (12 atoms, 24 k-points, 678 bands, 100 eV screening cutoff): 41 s on 16 vCPUs (AMD EPYC).", "G₀W₀@HSE06 quasiparticle energies with their ground state (12 atoms, 60 k-points, 678 bands, 100 eV screening cutoff): 49 s on 60 vCPUs (AMD EPYC).", "G₀W₀@HSE06 quasiparticle energies without the basis correction, with their ground state (12 atoms, 60 k-points, 678 bands, 100 eV screening cutoff): 3.0 min on 16 vCPUs (Intel Xeon).", "G₀W₀@HSE06 quasiparticle energies with the basis correction, with their ground state (12 atoms, 60 k-points, 403 bands, 100 eV screening cutoff): 2.0 min on 16 vCPUs (Intel Xeon).", "r²SCAN single point with band energies (12 atoms, 120 k-points, bands at 19 k-points): 8 s on 4 vCPUs (AMD EPYC).", "r²SCAN+SOC single point with band energies (12 atoms, 81 k-points, with a search for the band edges over many further k-points): 14 s on 16 vCPUs (Intel Xeon).", "Together these used 2.4 vCPU-hours."]}}